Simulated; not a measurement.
{"series": "Core levels after adsorption of ethyl compounds, EtX, on bare Si(100), with buckled dimers (p(2×2))", "what_changes": "the head group X", "about": "These values are gathered from the members' own records, and the series may have further members that aren't given here. A pair of members is compared in the methods that have both. The methods disagree on it if two put it in opposite orders, each by more than any stated margin, and it's otherwise too close to tell if one is within that margin. Signs are counted likewise. A percentage is null where the mean size is within the margin. Agreement between methods doesn't show that they're right.", "quantities": [{"quantity": "shift of the named atom's line from the free molecule's, in eV", "methods_and_checks": ["Plane-wave PAW DFT in VASP 6.6.1, as the difference of total energies with and without a core hole, corrected on a surface for the hole's periodic images. Each functional takes the same structure, which r²SCAN+rVV10 in our DFT code relaxed, mostly from a learned potential's proposal. Each element's binding energies are tied to one measured line, so the functionals' agreement on their size shows little, and it's their changes between members that test them. The runs have a frozen core, and on our test molecules r²SCAN's 2p shifts of Al, Si, P and S were on average 6 to 7% larger than all-electron PySCF's, by up to 0.6 eV, and some metals' were off by as large a share or more. A small shift whose initial- and final-state parts nearly cancel can be off by a larger one. A member with unlike atoms of an element gives the sort that its note names. Unless the quantity names an element, that atom can be of another element from one member to the next, as the one that binds comes first. Outside metals each face has its own zero, its vacuum level, so a change of binding energy between faces includes that of their potentials, and spectra wouldn't show it as it stands. Members can differ in their site and coverage, and their own records have the known errors."], "members": [{"member": "EtNH2", "note": "1s of N in EtNH2, bonded to 2 H and C, and to Si of the surface; counted from free EtNH2's N bonded to 2 H and C", "r²SCAN": 1.58, "HSE06": 1.59, "PBEsol": 1.42}, {"member": "EtOH", "note": "1s of O in EtOH, bonded to H and C, and to Si of the surface; counted from free EtOH's O bonded to H and C", "r²SCAN": 1.12, "HSE06": 1.11, "PBEsol": 0.95}, {"member": "EtSH", "note": "2p3/2 of S in EtSH, bonded to H and C, and to Si of the surface; counted from free EtSH's S bonded to H and C; its sort is unchecked against measurements", "r²SCAN": 0.07, "HSE06": 0.13, "PBEsol": -0.1}, {"member": "EtCOOH", "note": "1s of O in EtCOOH, bonded to C, and to Si of the surface; counted from free EtCOOH's O bonded to C", "HSE06": -2.02, "PBEsol": -1.91}]}, {"quantity": "C 1s binding energy from the clean face's vacuum level, in eV", "methods_and_checks": ["Plane-wave PAW DFT in VASP 6.6.1, as the difference of total energies with and without a core hole, corrected on a surface for the hole's periodic images. Each functional takes the same structure, which r²SCAN+rVV10 in our DFT code relaxed, mostly from a learned potential's proposal. Each element's binding energies are tied to one measured line, so the functionals' agreement on their size shows little, and it's their changes between members that test them. The runs have a frozen core, and on our test molecules r²SCAN's 2p shifts of Al, Si, P and S were on average 6 to 7% larger than all-electron PySCF's, by up to 0.6 eV, and some metals' were off by as large a share or more. A small shift whose initial- and final-state parts nearly cancel can be off by a larger one. A member with unlike atoms of an element gives the sort that its note names. Unless the quantity names an element, that atom can be of another element from one member to the next, as the one that binds comes first. Outside metals each face has its own zero, its vacuum level, so a change of binding energy between faces includes that of their potentials, and spectra wouldn't show it as it stands. Members can differ in their site and coverage, and their own records have the known errors."], "members": [{"member": "EtNH2", "note": "1s of C in EtNH2, bonded to 2 H, N and C", "r²SCAN": 291.69, "HSE06": 291.72, "PBEsol": 291.58}, {"member": "EtOH", "note": "1s of C in EtOH, bonded to 2 H, O and C; its own record has a doubt. Its energy was slow to settle, probably as electrons drifted into a level that the hole pulls down, so every functional's value may include some or all of that transfer.", "HSE06": 292.4, "PBEsol": 292.16}, {"member": "EtSH", "note": "1s of C in EtSH, bonded to 2 H, C and S; its own record has a doubt; its sort is unchecked against measurements. Its energy was slow to settle, probably as electrons drifted into a level that the hole pulls down, so every functional's value may include some or all of that transfer.", "HSE06": 290.82, "PBEsol": 290.64}, {"member": "EtCOOH", "note": "1s of C in EtCOOH, bonded to 2 O and C, and to Si of the surface", "r²SCAN": 291.61, "HSE06": 291.65, "PBEsol": 291.65}]}, {"quantity": "shift from the substrate's own line, of a surface atom that the species has changed, in eV", "methods_and_checks": ["Plane-wave PAW DFT in VASP 6.6.1, as the difference of total energies with and without a core hole, corrected on a surface for the hole's periodic images. Each functional takes the same structure, which r²SCAN+rVV10 in our DFT code relaxed, mostly from a learned potential's proposal. Each element's binding energies are tied to one measured line, so the functionals' agreement on their size shows little, and it's their changes between members that test them. The runs have a frozen core, and on our test molecules r²SCAN's 2p shifts of Al, Si, P and S were on average 6 to 7% larger than all-electron PySCF's, by up to 0.6 eV, and some metals' were off by as large a share or more. A small shift whose initial- and final-state parts nearly cancel can be off by a larger one. A member with unlike atoms of an element gives the sort that its note names. Unless the quantity names an element, that atom can be of another element from one member to the next, as the one that binds comes first. Outside metals each face has its own zero, its vacuum level, so a change of binding energy between faces includes that of their potentials, and spectra wouldn't show it as it stands. Members can differ in their site and coverage, and their own records have the known errors."], "members": [{"member": "EtNH2", "note": "2p3/2 of surface Si bonded to 3 Si, and to N of the species", "r²SCAN": 0.73, "HSE06": 0.74, "PBEsol": 0.67}, {"member": "EtOH", "note": "2p3/2 of surface Si bonded to 3 Si, and to O of the species", "r²SCAN": 0.97, "HSE06": 1.0, "PBEsol": 0.89}, {"member": "EtSH", "note": "2p3/2 of surface Si bonded to 3 Si, and to S of the species; its sort is unchecked against measurements", "r²SCAN": 0.61, "HSE06": 0.66, "PBEsol": 0.58}, {"member": "EtCOOH", "note": "2p3/2 of surface Si bonded to 3 Si, and to O of the species", "r²SCAN": 0.43, "HSE06": 0.41, "PBEsol": 0.38}], "agreement": {"margin": 0.1, "all methods": {"on_each_member's_sign": {"agree": 4, "disagree": 0}, "on_each_pair's_order": {"agree": 5, "disagree": 0, "too_close_to_tell": 1}}, "HSE06 against r²SCAN": {"on_each_member's_sign": {"agree": 4, "disagree": 0}, "on_each_pair's_order": {"agree": 5, "disagree": 0, "too_close_to_tell": 1}, "mean_difference": 0.0175, "mean_absolute_difference_as_percent_of_the_mean_size": 4.0, "mean_absolute_difference_in_changes_between_members_as_percent_of_their_mean_size": 13.2}, "PBEsol against r²SCAN": {"on_each_member's_sign": {"agree": 4, "disagree": 0}, "on_each_pair's_order": {"agree": 5, "disagree": 0, "too_close_to_tell": 1}, "mean_difference": -0.055, "mean_absolute_difference_as_percent_of_the_mean_size": 8.0, "mean_absolute_difference_in_changes_between_members_as_percent_of_their_mean_size": 9.2}}}, {"quantity": "O 1s binding energy from the clean face's vacuum level, in eV", "methods_and_checks": ["Plane-wave PAW DFT in VASP 6.6.1, as the difference of total energies with and without a core hole, corrected on a surface for the hole's periodic images. Each functional takes the same structure, which r²SCAN+rVV10 in our DFT code relaxed, mostly from a learned potential's proposal. Each element's binding energies are tied to one measured line, so the functionals' agreement on their size shows little, and it's their changes between members that test them. The runs have a frozen core, and on our test molecules r²SCAN's 2p shifts of Al, Si, P and S were on average 6 to 7% larger than all-electron PySCF's, by up to 0.6 eV, and some metals' were off by as large a share or more. A small shift whose initial- and final-state parts nearly cancel can be off by a larger one. A member with unlike atoms of an element gives the sort that its note names. Unless the quantity names an element, that atom can be of another element from one member to the next, as the one that binds comes first. Outside metals each face has its own zero, its vacuum level, so a change of binding energy between faces includes that of their potentials, and spectra wouldn't show it as it stands. Members can differ in their site and coverage, and their own records have the known errors."], "members": [{"member": "EtOH", "note": "1s of O in EtOH, bonded to H and C, and to Si of the surface", "r²SCAN": 539.88, "HSE06": 539.87, "PBEsol": 539.78}, {"member": "EtCOOH", "note": "1s of O in EtCOOH, bonded to C, and to Si of the surface", "r²SCAN": 536.13, "HSE06": 536.04, "PBEsol": 536.22}], "agreement": {"margin": 0.1, "all methods": {"on_each_member's_sign": {"agree": 2, "disagree": 0}, "on_each_pair's_order": {"agree": 1, "disagree": 0}}, "HSE06 against r²SCAN": {"on_each_member's_sign": {"agree": 2, "disagree": 0}, "on_each_pair's_order": {"agree": 1, "disagree": 0}, "mean_difference": -0.05, "mean_absolute_difference_as_percent_of_the_mean_size": 0.0, "mean_absolute_difference_in_changes_between_members_as_percent_of_their_mean_size": 2.1}, "PBEsol against r²SCAN": {"on_each_member's_sign": {"agree": 2, "disagree": 0}, "on_each_pair's_order": {"agree": 1, "disagree": 0}, "mean_difference": -0.005, "mean_absolute_difference_as_percent_of_the_mean_size": 0.0, "mean_absolute_difference_in_changes_between_members_as_percent_of_their_mean_size": 5.1}}}]}